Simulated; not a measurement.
{"formula": "CaGa2Se4", "space_group": "Fddd", "property": "point defect", "of": {"defect": "interstitial H"}, "method": {"name": "DD-RSH-CAM supercell at one k-point, with the atoms held where r²SCAN left them after a search in PBEsol, and corrected for its size", "program": "VASP 6.6.1, with our DFT code for the band gap and the permittivities, and pydefect 0.10.1 for the correction", "known_error": "Hydrogen's levels were 0.13 eV from measured ones on average in eight semiconductors, though in wide gaps it came out deep where a shallow state is also seen."}, "notes": ["Charges from +1 to −1 were calculated, in a supercell of 56 atoms whose images lie 12.3 Å apart. There, at one mean-value k-point, away from Γ, VASP relaxed eleven defect structures with PBEsol, and then, with r²SCAN, the best at each charge that the defect held. A relaxation stops, often at its first step in the second functional, once it is predicted to gain under 4 meV more in the first or 8 meV in the second, and that gain is counted. One that runs out of steps may have up to 50 meV left. The size correction (after Kumagai and Oba) uses a static permittivity of 9.8 to 12.6 by axis.", "VASP then ran DD-RSH-CAM on four of the defect's structures and on the perfect cell, with the atoms held. Those are the states that were stable in r²SCAN or might become so, and the hybrid hasn't tested any other charge. The valence-band top is the perfect cell's highest level, moved by r²SCAN's step from its k-point to the true top, and the gap of 3.5 eV is DD-RSH-CAM's by our DFT code. DD-RSH-CAM's share of exact exchange falls from 100% at short range to 16% at long range, which is the inverse of the crystal's electronic permittivity, and is half way between at 0.4 Å.", "Only its likeliest places were calculated, so a lower one may have been missed. Only the nearest neighbours are listed, so longer bonds may be left out.", "The remaining notes are on the crystal's structure and ground state.", "The gap in r²SCAN is typically 20 to 30% too narrow, by our tests."], "values": {"host_band_gap_eV": 3.54, "stable_charges": [1, -1], "transition_levels": [{"charges": "+1/-1", "above_valence_band_eV": 2.24, "below_conduction_band_eV": 1.29}]}, "structure": {"origin_choice": 2, "cell": {"a": 12.737, "b": 21.107, "c": 21.213}, "sites": [["Ca", "8a", 0.125, 0.125, 0.125], ["Ca", "8b", 0.125, 0.125, 0.625], ["Ca", "16g", 0.125, 0.125, 0.3729], ["Ga", "32h", 0.0848, 0.3044, 0.2497], ["Ga", "32h", 0.1237, 0.2612, 0.7506], ["Se", "32h", 0.0021, 0.0932, 0.2486], ["Se", "32h", 0.016, 0.083, 0.7514], ["Se", "32h", -0.0016, 0.2502, 0.1631], ["Se", "32h", 0.0016, 0.2501, 0.6636]], "relaxed_in": "r²SCAN", "starting_structure": "a measured one from the Crystallography Open Database"}, "ground_state": {"method": "r²SCAN", "program": "our DFT code", "energy_above_hull_meV_per_atom": 0, "magnetic_order": "none"}, "notes_on_the_results": {"notes": ["As the Fermi level rises through the gap, the defect's charge goes from +1 to −1. (+1/−1) lies 2.24 eV above the valence-band top and 1.29 eV below the conduction-band bottom. It takes more than one electron at once (negative U), and there the charge 0 lies 0.52 eV higher.", "Counting from the valence-band top, the study from r²SCAN's energies, in HSE06's gap of 3.0 eV, has (+1/−1) at 1.82 eV. That puts (+1/−1) 1.21 eV below HSE06's conduction-band bottom.", "At a charge of +1, it has 1 Se at 1.50 Å. At a charge of −1, it has 2 Ca at 2.25 to 2.33 Å, and one Ca atom has moved 1.1 Å towards it.", "The remaining notes are on the crystal's structure and ground state.", "An estimate puts this formula's other structure higher. It rests on a stored DFT result in our DFT code's r²SCAN+rVV10, shifted by a fit to the scale of our DFT code's r²SCAN. Only the shift depends on a structure that a learned potential relaxed."]}, "run_times": {"this_property": ["Our DFT code, r²SCAN DFPT permittivity and Born charges with their ground state (56 atoms, 16 k-points, further k-points of its own for the field's response): 1.9 min on 16 vCPUs (AMD EPYC).", "Our DFT code, RPA@r²SCAN dielectric matrix at one q-point with its ground state (56 atoms, 1 k-point, 5,948 empty bands, 100 eV screening cutoff): 11 min on 16 vCPUs (AMD EPYC).", "Our DFT code, DD-RSH-CAM single point (56 atoms, 4 k-points): 12 min on 32 vCPUs (Intel Xeon).", "Our DFT code, DD-RSH-CAM's screened stand-in single point with band energies (56 atoms, 4 k-points, bands at 3 k-points): 15 min on 32 vCPUs (Intel Xeon).", "Our DFT code, r²SCAN single point (56 atoms, 2×2×2 k-mesh): 39 s on 4 vCPUs (AMD EPYC).", "Our DFT code, HSE06 single point with band energies (56 atoms, 4 k-points, bands at 3 k-points): 15 min on 32 vCPUs (AMD EPYC).", "Our DFT code, r²SCAN single point with band energies (56 atoms, 3×3×3 k-mesh, bands at 4 k-points): 35 s on 16 vCPUs (AMD EPYC).", "Our DFT code, r²SCAN DFPT Γ-point phonons, permittivity and Born charges with their ground state (56 atoms, 16 k-points, further k-points of its own for the field's response): 9.6 min on 16 vCPUs (AMD EPYC).", "pydefect, finite-size charge corrections, 21 runs: 2 to 4 s each on 4 vCPUs, summing to 57 s.", "Its runs, timed or not, include those on the perfect crystal, and the semilocal search for the defect's structures."]}}